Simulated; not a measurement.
{"material": "amorphous Zr₀.₈Er₀.₂O₁.₉ on monolayer MoS₂", "family": "amorphous insulators on monolayer channels", "design": {"channel": "MoS2", "host": "Zr", "guest": "Er", "share": 0.2, "nitrogen": 0}, "what": "one cell of amorphous Zr₀.₈Er₀.₂O₁.₉", "formula": "Er6Zr24O57", "method": "Quenched from the melt with the learned potential PET-MAD, which also gave the vibrations, and relaxed with its cell in r²SCAN (our DFT code). The gap with vibrations is from one snapshot, so its difference from the gap at rest is noisy. A gap is at Γ. It passes over one filled level for every 20 anions, and up to as many empty ones that are spread over fewer than ten atoms. The optical permittivity is from r²SCAN in VASP.", "check_against_measurements": {"summary": "This method failed its check, against 20 barriers for holes by photoemission on MoS₂ and WS₂ of one or more layers. A change of insulator was 1.31 eV off (root mean square), where 0.5 was allowed and predicting no change gives 1.28. The values were 1.0 eV off, and the worst, one each of TiO₂ and ZnO, 2.5 eV. Three changes of channel on silica were 0.95 eV off, against 0.57. Six conduction edges by internal photoemission were from 0.4 eV too low to 1.4 eV too high. These figures are from before hydrogen was tethered to the anions in the melt. The channel's gap, which the barrier for electrons subtracts, is unchecked, as are the density, the permittivity and the bonds.", "properties": {}}, "known_limit": "Where our DFT code holds a lanthanide's 4f shell in the core, it uses pslibrary's PAW files with an added f projector. That projector was set by agreement with VASP, so a repeat in VASP isn't wholly independent.", "caveats": ["The learned potential treated Er as Y. DFT has Er with its 4f shell in the core, so the edges leave out any 4f levels.", "By our own rule, a cell is partly crystallised if its cations' strongest Bragg peak is over half a perfect crystal's. Glassy ones have 0.15 to 0.4 of it, and some lie between.", "The hybrid's gaps of these glasses can miss those of real films by about 2 eV either way. Silica's is 9.9 eV against a measured 8.9 (Afanas'ev and Stesmans, 2000)."], "quench_ps": 14.1, "partly_crystallised": true, "density_g_cm3": 6.322, "optical_permittivity_zz": 4.67, "gap_ev": {"r2scan": 3.878, "hse06": 4.95, "dielectric_dependent_pbe0": 5.377, "dielectric_dependent_pbe0_with_vibrations": 5.307}, "cations": {"Er": {"anions_around": 8.0, "median_bond_angstrom": 2.314}, "Zr": {"anions_around": 6.833, "median_bond_angstrom": 2.156}}, "largest_force_left_ev_angstrom": 0.026, "structure_from_learned_potential": {"lattice_angstrom": [[10.28, 0.0, 0.0], [0.0, 10.28, 0.0], [0.0, 0.0, 10.28]], "sites_fractional": [["O", 0.4487, 0.0731, 0.6298], ["O", 0.9374, 0.7184, 0.9633], ["Zr", 0.7408, 0.7058, 0.3956], ["O", 0.9671, 0.6095, 0.2552], ["Zr", 0.7963, 0.0453, 0.3966], ["O", 0.5824, 0.2161, 0.3792], ["Zr", 0.8785, 0.1224, 0.0806], ["O", 0.7745, 0.6605, 0.7564], ["O", 0.3707, 0.8492, 0.1409], ["Zr", 0.2312, 0.0993, 0.7116], ["O", 0.5376, 0.2698, 0.9083], ["O", 0.923, 0.9015, 0.761], ["Zr", 0.0978, 0.2928, 0.916], ["O", 0.6118, 0.6955, 0.5464], ["Er", 0.2404, 0.0362, 0.1421], ["O", 0.0851, 0.0978, 0.9915], ["O", 0.1347, 0.78, 0.4161], ["O", 0.2857, 0.6041, 0.5059], ["O", 0.445, 0.0404, 0.266], ["O", 0.3354, 0.0105, 0.8698], ["O", 0.5934, 0.5105, 0.8859], ["O", 0.859, 0.9334, 0.0247], ["O", 0.6079, 0.7764, 0.9975], ["O", 0.2432, 0.7555, 0.8543], ["O", 0.9075, 0.6551, 0.5019], ["Er", 0.7659, 0.3772, 0.916], ["Zr", 0.5896, 0.563, 0.6958], ["Zr", 0.9938, 0.8469, 0.5474], ["Zr", 0.52, 0.0906, 0.8437], ["O", 0.9665, 0.1065, 0.2592], ["O", 0.3885, 0.8446, 0.5013], ["O", 0.6276, 0.9093, 0.3923], ["Er", 0.8759, 0.4142, 0.2238], ["O", 0.4109, 0.6195, 0.0059], ["O", 0.7193, 0.5038, 0.3643], ["O", 0.0964, 0.3791, 0.3028], ["Zr", 0.6903, 0.3411, 0.4886], ["Zr", 0.2832, 0.7422, 0.6543], ["Zr", 0.3335, 0.751, 0.3294], ["O", 0.7286, 0.1527, 0.5775], ["Zr", 0.5821, 0.9005, 0.1891], ["Er", 0.5459, 0.2118, 0.154], ["O", 0.1714, 0.9203, 0.6562], ["O", 0.6639, 0.9656, 0.776], ["O", 0.0495, 0.1622, 0.7498], ["O", 0.2114, 0.0886, 0.342], ["O", 0.4752, 0.7826, 0.7418], ["O", 0.8629, 0.2738, 0.4016], ["Er", 0.306, 0.4075, 0.5901], ["O", 0.2837, 0.2892, 0.7972], ["O", 0.9732, 0.0582, 0.5218], ["Zr", 0.0655, 0.2052, 0.4084], ["O", 0.3528, 0.3279, 0.3761], ["O", 0.8106, 0.1683, 0.8768], ["Zr", 0.399, 0.4306, 0.9151], ["O", 0.8928, 0.8631, 0.3509], ["O", 0.5164, 0.6979, 0.2772], ["O", 0.0686, 0.4446, 0.5572], ["O", 0.7606, 0.4356, 0.6598], ["O", 0.7336, 0.7504, 0.1993], ["O", 0.3227, 0.2273, 0.1124], ["O", 0.5245, 0.4092, 0.5846], ["O", 0.2453, 0.5906, 0.2629], ["Zr", 0.7775, 0.8075, 0.8838], ["O", 0.2188, 0.4307, 0.0062], ["Zr", 0.3956, 0.1399, 0.4271], ["O", 0.7204, 0.0456, 0.2092], ["Zr", 0.8556, 0.0813, 0.7087], ["O", 0.9728, 0.4224, 0.8285], ["Zr", 0.9391, 0.5457, 0.6838], ["O", 0.4795, 0.4263, 0.1319], ["O", 0.742, 0.271, 0.1109], ["O", 0.9704, 0.3117, 0.0588], ["O", 0.3787, 0.541, 0.7455], ["Zr", 0.0935, 0.5786, 0.4084], ["Zr", 0.9429, 0.7793, 0.1589], ["Zr", 0.576, 0.8907, 0.5931], ["Zr", 0.2801, 0.3983, 0.2027], ["O", 0.5421, 0.022, 0.0227], ["Er", 0.0791, 0.8777, 0.9018], ["O", 0.7643, 0.5222, 0.0744], ["O", 0.0769, 0.6924, 0.6698], ["O", 0.1105, 0.8597, 0.1165], ["O", 0.2293, 0.2042, 0.5484], ["Zr", 0.406, 0.7996, 0.9447], ["O", 0.7859, 0.9043, 0.5624], ["Zr", 0.5925, 0.5959, 0.1084]]}, "structure_after_r2scan": {"lattice_angstrom": [[10.074, 0.092, 0.073], [0.092, 10.356, 0.035], [0.073, 0.035, 10.336]], "sites_fractional": [["O", 0.4483, 0.0662, 0.6198], ["O", 0.9457, 0.7229, 0.9711], ["Zr", 0.743, 0.6991, 0.3825], ["O", 0.9553, 0.6137, 0.2609], ["Zr", 0.7894, 0.0533, 0.3963], ["O", 0.5934, 0.2035, 0.3823], ["Zr", 0.8786, 0.1248, 0.0859], ["O", 0.7773, 0.6574, 0.7652], ["O", 0.3757, 0.8491, 0.1445], ["Zr", 0.2393, 0.0897, 0.7033], ["O", 0.5406, 0.2714, 0.9152], ["O", 0.9248, 0.892, 0.7581], ["Zr", 0.1009, 0.2863, 0.9161], ["O", 0.6257, 0.6955, 0.5463], ["Er", 0.2458, 0.0366, 0.1516], ["O", 0.0879, 0.1039, 0.0095], ["O", 0.1337, 0.7799, 0.4079], ["O", 0.2874, 0.5987, 0.5], ["O", 0.4447, 0.0438, 0.265], ["O", 0.338, 0.0096, 0.8668], ["O", 0.5928, 0.5074, 0.8816], ["O", 0.8693, 0.9389, 0.0202], ["O", 0.6038, 0.7774, 0.9967], ["O", 0.2323, 0.7673, 0.8529], ["O", 0.9041, 0.6598, 0.5043], ["Er", 0.7646, 0.3719, 0.9218], ["Zr", 0.5884, 0.5678, 0.6959], ["Zr", 0.9921, 0.8495, 0.5434], ["Zr", 0.5249, 0.0931, 0.8505], ["O", 0.9626, 0.1096, 0.2639], ["O", 0.3896, 0.8309, 0.5045], ["O", 0.626, 0.9048, 0.3912], ["Er", 0.8761, 0.4166, 0.2202], ["O", 0.4046, 0.6176, 0.0028], ["O", 0.7169, 0.5016, 0.356], ["O", 0.0919, 0.3824, 0.2992], ["Zr", 0.6877, 0.3453, 0.4885], ["Zr", 0.2809, 0.7341, 0.6568], ["Zr", 0.3348, 0.7426, 0.3344], ["O", 0.7318, 0.174, 0.5921], ["Zr", 0.5827, 0.9007, 0.1883], ["Er", 0.5453, 0.2105, 0.1551], ["O", 0.1741, 0.917, 0.6459], ["O", 0.6613, 0.9618, 0.7789], ["O", 0.0552, 0.1343, 0.7677], ["O", 0.2102, 0.0926, 0.345], ["O", 0.478, 0.7699, 0.7432], ["O", 0.8609, 0.2777, 0.3979], ["Er", 0.3036, 0.4075, 0.59], ["O", 0.2869, 0.2853, 0.7943], ["O", 0.9728, 0.0638, 0.5253], ["Zr", 0.0611, 0.2103, 0.4128], ["O", 0.3574, 0.329, 0.3742], ["O", 0.8029, 0.1645, 0.8807], ["Zr", 0.3974, 0.428, 0.9117], ["O", 0.8917, 0.8678, 0.3533], ["O", 0.5238, 0.6919, 0.2775], ["O", 0.0685, 0.4395, 0.5525], ["O", 0.7612, 0.4475, 0.6469], ["O", 0.7393, 0.7562, 0.1909], ["O", 0.3228, 0.2265, 0.1147], ["O", 0.5204, 0.4138, 0.5861], ["O", 0.2427, 0.5899, 0.26], ["Zr", 0.7838, 0.8033, 0.8888], ["O", 0.2158, 0.427, 0.0054], ["Zr", 0.3971, 0.1418, 0.4263], ["O", 0.7194, 0.0458, 0.2064], ["Zr", 0.8504, 0.077, 0.7111], ["O", 0.9702, 0.409, 0.8195], ["Zr", 0.9377, 0.5433, 0.6839], ["O", 0.4792, 0.4253, 0.1296], ["O", 0.7397, 0.2759, 0.1168], ["O", 0.9634, 0.3158, 0.0525], ["O", 0.367, 0.5407, 0.7443], ["Zr", 0.09, 0.5789, 0.4098], ["Zr", 0.9521, 0.7853, 0.161], ["Zr", 0.5751, 0.8845, 0.5929], ["Zr", 0.2788, 0.3986, 0.2013], ["O", 0.5432, 0.0295, 0.0267], ["Er", 0.0762, 0.9056, 0.9062], ["O", 0.7647, 0.5218, 0.0697], ["O", 0.0815, 0.683, 0.6552], ["O", 0.1197, 0.8667, 0.1128], ["O", 0.2275, 0.2092, 0.55], ["Zr", 0.3978, 0.7962, 0.946], ["O", 0.7813, 0.9252, 0.5664], ["Zr", 0.5894, 0.5948, 0.1053]]}, "run_times": ["r²SCAN and HSE06 on the channel in our DFT code, 2 runs (3 to 12 atoms): 8 to 30 s each on 16 vCPUs (AMD EPYC, Intel Xeon).", "melt, quench and vibrations of the glass with PET-MAD, 6 runs (87 atoms): 1,726 to 1,826 s each on 4 vCPUs (AMD EPYC).", "r²SCAN relaxation of the glass in our DFT code, 6 runs (87 atoms): 86 to 186 s each on 16 vCPUs (AMD EPYC).", "levels of the glass in our DFT code, once with HSE06 and twice with dielectric-dependent PBE0, 6 runs (87 atoms): 162 to 444 s each on 16 vCPUs (AMD EPYC, Intel Xeon).", "melt and quench of the film with PET-MAD, 16 runs (128 atoms): 2,053 to 2,733 s each on 4 vCPUs (AMD EPYC).", "relaxation of the sheet on the film with PET-MAD and D3, 16 runs (164 atoms): 289 to 742 s each on 4 vCPUs (AMD EPYC, Intel Xeon).", "r²SCAN+rVV10 relaxation of the stack in our DFT code, 16 runs (164 atoms): 76 to 183 s each on 16 vCPUs (AMD EPYC, Intel Xeon)."]}